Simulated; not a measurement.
{"property": "binding of a point defect to a dislocation", "host": "Ge", "host_structure": "diamond-cubic", "dislocation": "90° Shockley partial", "burgers_vector": "1/6⟨112⟩, 2.32 Å long", "line": "⟨110⟩", "glide_plane": "{111}", "form": "glide set, with the double-period reconstruction", "defect": "As in place of Ge", "series": ["Substitutes for Ge, and its vacancy, at the 90° Shockley partial (double period) in Ge, by defect", "As in place of Ge at the dislocations of Ge, by dislocation", "Substitutional As at the 90° Shockley partial (double period) in diamond-cubic elements, by host"], "definition": "The defect's energy in the perfect crystal less that at its best place found at the core, each over the same cell without it, so that a positive value means attraction. The defect is defined by the atoms added and removed, and may take any shape. The main value has the Fermi level at the middle of each method's own gap, and on each side the charge that HSE06 makes stable there, among those found. The cores' own bands keep their filling.", "cell": "A periodic cell of 576 atoms, 16.1 Å long along the line, has two straight dislocations of opposite sign, joined by a ribbon of intrinsic stacking fault. Each lies 20 Å from the nearest other, and the cell was strained to cancel its mean stress, except along the line. One dislocation takes the defect.", "method": "Plane-wave PAW DFT in our DFT code, at 0 K, with no vibrations or spin–orbit coupling. Every run has a cutoff of 330 eV (the middle of its fade, and below the program's default for many elements), with our DFT code's larger frozen core for Ge, and Gaussian smearing of 0.01 eV. r²SCAN relaxed the structures, at its own lattice. The values in HSE06 and a dielectric-dependent r²SCAN hybrid (5.6% exact exchange, which is 1/ε∞ in r²SCAN) are single points on those. Each supercell's energy follows our DFT code's search for lower electronic states, magnetic ones included. The reference is a perfect supercell of 576 atoms with the same length along the line. Forces are under 0.02 eV/Å, at the k-point (¼, ¼, ¼). Charged cells have Kumagai and Oba's correction, with r²SCAN's static permittivity (a mean of 17.7), and the two cells are aligned by the potential at the atoms farthest from the cores. A charge counts only where our own test finds its carriers bound to the defect, and not spread through the cell or along a core. A carrier that only a hybrid's own relaxation would trap is missed.", "search": "At the core the learned potential PET-MAD made 79 relaxations, from unlike sites and from random leaps. At each charge of the main search another learned potential relaxed 59 starts. DFT relaxed 19 structures: the lowest of those and some sites picked for their strain or bonding, and at other charges its own lowest and some with a bond opened. The perfect crystal was searched likewise, with 3 in DFT.", "known_errors": "This kind of calculation missed its small check against measurements. In Si, r²SCAN binds neutral O 44% and neutral B 90% more strongly than measured, and neutral Au 53% more weakly, though measurements average over sites. A weaker check of sites, mostly against images of nitride alloys, passed with 9 of 10: in eight cases in GaN, AlN and diamond (four from one experiment) r²SCAN puts the solute on the observed side of the core, as its size alone would, and in GaN it picks the dislocation that gathers more Al, but not the one that gathers more Mg. Binding energies in other hosts, and the charge levels, are unchecked. In 15 repeats, a cell with 1.8 times the atoms changed r²SCAN's binding by 0.025 eV (3%) on average, and by up to 0.08 eV (20%) for a charged dopant in GaAs. In 5, a longer line changed it by 0.016 eV (1%) on average. In 29 random cases, two searches from different seeds, one twice as wide and neither with exchanges of atoms, gave main values within 0.05 eV in 25. For a vacancy and an interstitial in SiC they differed by 0.6 and 0.7 eV (19 and 66%). In 6 cases the energy at some charge differed by over 0.1 eV, so the other charges and the levels are less sure. On 67 bindings in 14 semiconductors, r²SCAN in VASP differed by 0.024 eV (2%) on average, and at most by 0.18 eV (43%), for Cu in InP. That leaves out five in which VASP ended in another spin state, and those in which it gave no value. In 58 tests of r²SCAN, PBEsol and RPBE on small cells, these settings gave forces within 0.5% of those at 600 eV with the default cores.", "doubts": ["Some of these results are doubtful; see the notes after them."], "charge": {"at_the_core": 1, "in_the_perfect_crystal": 1}, "binding_energy_eV": {"r²SCAN": 0.22, "HSE06": 0.23, "dielectric-dependent r²SCAN hybrid": 0.22}, "agreement": "All find attraction. They span 0.01 eV, or 4% of their mean size.", "by_charge": {"+1": {"r²SCAN at the core": "4 Ge at 2.44–2.49 Å, 0.0 μB", "r²SCAN in the perfect crystal": "4 Ge at 2.50–2.51 Å, 0.0 μB", "binding_eV": {"r²SCAN": 0.22, "HSE06": 0.23}}, "0": {"r²SCAN at the core": "4 Ge at 2.46–2.62 Å, 1.0 μB", "r²SCAN in the perfect crystal": "leaves electrons in a band"}, "−1": {"r²SCAN at the core": "4 Ge at 2.47–2.84 Å, 0.0 μB", "r²SCAN in the perfect crystal": "leaves electrons in a band"}, "−3": {"r²SCAN at the core": "leaves electrons in a band", "r²SCAN in the perfect crystal": "not calculated"}}, "charge_levels": {"about": "Transitions between the charges that count, in eV above the perfect crystal's valence edge, so with no shallow, hydrogen-like ones. HSE06 has only the charges that r²SCAN makes stable in or near its gap, at the core or in the crystal. The core's are given only within the window in which the clean core stays neutral, as judged by the clean array's bands and by opening a bond to trap two carriers.", "r²SCAN": {"crystal's_gap": 0.34, "in_the_perfect_crystal": "none found", "window": [0.02, 0.24], "at_the_core": "none found", "binding_eV_with_the_Fermi_level_at_the_window's_ends": [0.22, 0.22]}, "HSE06": {"crystal's_gap": 0.77, "in_the_perfect_crystal": "none found", "window": [0.04, 0.61], "at_the_core": {"+1/−1": 0.56}, "binding_eV_with_the_Fermi_level_at_the_window's_ends": [0.23, 0.33]}}, "by_place": {"about": "r²SCAN's binding at each unlike place that it relaxed, with the charge +1 there and in the perfect crystal. It leaves out 1 where the defect didn't hold that charge or the other dislocation changed, which may be lower.", "columns": ["x from the core's middle (Å)", "y", "the clean site's volume (% over the crystal's)", "nearest atoms", "binding (eV)"], "rows": [[-2.2, -3.9, -5.8, "4 Ge at 2.44–2.49 Å", 0.22], [3.5, -3.0, -2.6, "4 Ge at 2.46–2.49 Å", 0.19], [3.0, -0.6, 3.1, "4 Ge at 2.46–2.61 Å", 0.17], [4.3, 0.4, -2.6, "4 Ge at 2.46–2.55 Å", 0.17], [-4.1, 0.4, -2.6, "4 Ge at 2.47–2.54 Å", 0.14], [0.8, -0.7, 0.6, "4 Ge at 2.47–2.59 Å", 0.1], [-9.2, 9.4, 0.2, "4 Ge at 2.50–2.51 Å", -0.01, "between the dislocations"], [2.4, 3.5, 7.2, "4 Ge at 2.52–2.67 Å", -0.12]]}, "structures_in_r²SCAN": {"about": "Of the main states. Atoms are given in Å from the guest, with z along the line, and at the core y normal to {111}. The crystal's nearest neighbours are 2.46 Å apart. A Löwdin charge depends on its basis, and suits only a comparison of the two places.", "clean_core": {"period_ang": 8.03, "in_8.03_ang_of_line": {"rings_of_3_4_5_or_7_atoms": {"5": 4, "7": 8}, "atoms_without_their_four_usual_neighbours": {}}, "shortest_and_longest_bonds_ang": {"Ge–Ge": [2.4, 2.58]}, "least_and_greatest_bond_angle_deg": [94, 134]}, "at_the_core": {"ang_from_the_core's_middle": 4.5, "side": "the extra half-plane's (compressed)", "clean_site's_Voronoi_volume_percent_over_the_crystal's": -5.8, "clean_site's_neighbours": {"Ge": 4}, "electron's_potential_energy_at_the_clean_site_over_the_far_atoms'_eV": 0.22, "nearest_atoms": "4 Ge at 2.44–2.49 Å", "ang_off_its_site": 0.01, "host_atoms_that_moved_over_0.3_bonds": 0, "Lowdin_charge_e": 0.1, "moment_added_to_the_cell_muB": 0.0, "charge_correction_eV": 0.04, "atoms": ["As 0.00 0.00 0.00", "Ge 2.26 0.91 0.16", "Ge -0.02 -2.45 -0.01", "Ge -1.10 0.90 2.01", "Ge -1.04 1.00 -2.02", "Ge 1.67 3.26 0.69", "Ge -0.65 3.27 1.72", "Ge 3.39 0.03 -1.88", "Ge -3.35 0.17 -2.01", "Ge 1.13 -3.14 2.04", "Ge -2.35 -3.14 -0.01", "Ge 1.13 -3.17 -2.03", "Ge -3.40 0.12 1.98", "Ge 3.39 0.04 2.13", "Ge 0.06 0.14 -4.01", "Ge 0.06 0.14 4.04", "Ge -0.75 3.47 -2.05"]}, "in_the_perfect_crystal": {"nearest_atoms": "4 Ge at 2.50–2.51 Å", "ang_off_its_site": 0.0, "host_atoms_that_moved_over_0.3_bonds": 0, "Lowdin_charge_e": 0.08, "moment_added_to_the_cell_muB": 0.0, "charge_correction_eV": 0.04, "atoms": ["As 0.00 0.00 0.00", "Ge 0.00 2.50 0.00", "Ge -2.36 -0.84 0.00", "Ge 1.18 -0.84 -2.05", "Ge 1.18 -0.84 2.05", "Ge 1.15 -3.30 -2.00", "Ge 3.50 0.01 -2.00", "Ge 2.34 3.28 0.00", "Ge -2.31 -3.30 0.00", "Ge 3.50 0.01 2.00", "Ge 1.15 -3.30 2.00", "Ge -3.48 0.01 2.03", "Ge -1.17 3.28 2.03", "Ge -3.48 0.01 -2.03", "Ge -1.17 3.28 -2.03", "Ge -0.02 0.01 -4.03", "Ge -0.02 0.01 4.03"]}}, "notes_on_the_results": {"doubts": ["Our DFT code warned of gap_may_close in HSE06 and the dielectric-dependent r²SCAN hybrid."]}, "run_times": ["r²SCAN relaxation of the host alone in the dipole's cell, with a search for lower electronic states, in our DFT code (576 atoms): 376 s on 32 vCPUs (AMD EPYC).", "a search of a defect's sites and shapes, with the learned potential PET-MAD, 2 runs (576 atoms): 158 to 445 s each on 16 vCPUs (AMD EPYC).", "r²SCAN relaxation of the defect in the dipole's cell, with a search for lower electronic states, in our DFT code, 18 runs (576 atoms): 506 to 2,426 s each on 32 vCPUs (AMD EPYC, Intel Xeon).", "relaxations with a learned potential, and not DFT, 7 runs (576 atoms): 3 to 12 s each on one shared H100.", "r²SCAN relaxation of the defect in the dipole's cell, with a search for lower electronic states, in our DFT code (576 atoms): 40 s on one H100.", "r²SCAN relaxation of the host after the guest has left, in the dipole's cell, with a search for lower electronic states, in our DFT code (576 atoms): 617 s on 32 vCPUs (AMD EPYC).", "r²SCAN relaxation of the host after the guest has left, in the dipole's cell, with a search for lower electronic states, in our DFT code (576 atoms): 31 s on one H100.", "HSE06 single point of the defect in the dipole's cell, with a search for lower electronic states, in our DFT code, 2 runs (576 atoms): 58 to 60 s each on one H100.", "HSE06 single point of the host alone in the dipole's cell, with a search for lower electronic states, in our DFT code (576 atoms): 48 s on one H200.", "HSE06 single point of the defect in the dipole's cell, with a search for lower electronic states, in our DFT code (576 atoms): 58 s on one H200.", "r²SCAN relaxation of carriers that the clean core traps, in the dipole's cell, with a search for lower electronic states, in our DFT code, 2 runs (576 atoms): 417 to 443 s each on 32 vCPUs (AMD EPYC).", "dielectric-dependent r²SCAN hybrid single point of the defect in the dipole's cell, with a search for lower electronic states, in our DFT code (576 atoms): 77 s on one H200.", "dielectric-dependent r²SCAN hybrid single point of the host alone in the dipole's cell, with a search for lower electronic states, in our DFT code (576 atoms): 61 s on one H200.", "r²SCAN relaxation of the host alone in the perfect supercell, with a search for lower electronic states, in our DFT code (576 atoms): 359 s on 32 vCPUs (AMD EPYC).", "r²SCAN relaxation of the defect in the perfect supercell, with a search for lower electronic states, in our DFT code, 3 runs (576 atoms): 615 to 1,296 s each on 32 vCPUs (AMD EPYC).", "HSE06 single point of the defect in the perfect supercell, with a search for lower electronic states, in our DFT code (576 atoms): 54 s on one H200.", "HSE06 single point of the host alone in the perfect supercell, with a search for lower electronic states, in our DFT code (576 atoms): 46 s on one H200.", "dielectric-dependent r²SCAN hybrid single point of the defect in the perfect supercell, with a search for lower electronic states, in our DFT code (576 atoms): 64 s on one H200.", "dielectric-dependent r²SCAN hybrid single point of the host alone in the perfect supercell, with a search for lower electronic states, in our DFT code (576 atoms): 62 s on one H200."]}